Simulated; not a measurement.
{"formula": "NaBH4", "space_group": "P4_2/nmc", "property": "point defect", "of": {"defect": "Al on B's site"}, "method": {"name": "r²SCAN supercell at one k-point, searched from several starting structures in PBEsol, corrected for its size, and set against HSE06's band edges", "program": "VASP 6.6.1, with our DFT code for the band edges and the permittivity, and pydefect 0.10.1 for the correction"}, "notes": ["Charges from +4 to −2 were calculated, in a supercell of 96 atoms whose images lie 10.4 Å apart. There, at one mean-value k-point, away from Γ, VASP relaxed 25 defect structures with PBEsol, and then, with r²SCAN, the best at each charge that the defect held. A relaxation stops, often at its first step in the second functional, once it is predicted to gain under 4 meV more in the first or 8 meV in the second, and that gain is counted. One that runs out of steps may have up to 50 meV left. The size correction (after Kumagai and Oba) uses a static permittivity of 4.9 to 7.6 by axis.", "The remaining notes are on the crystal's structure and ground state.", "The gap in r²SCAN is typically 20 to 30% too narrow, by our tests."], "caution": "Some of these results are doubtful; see the notes after them.", "values": {"stable_charges": null, "transition_levels": null, "formation_energy_with_fermi_level_at_valence_band_top_eV": null, "formation_energy_with_fermi_level_in_mid_gap_eV": null}, "structure": {"origin_choice": 2, "cell": {"a": 4.294, "c": 5.803}, "sites": [["Na", "2a", 0.75, 0.25, 0.75], ["B", "2b", 0.75, 0.25, 0.25], ["H", "8g", 0.25, 0.5175, 0.6295]], "relaxed_in": "r²SCAN", "starting_structure": "a calculated one from the Materials Project"}, "ground_state": {"method": "r²SCAN", "program": "our DFT code", "energy_above_hull_meV_per_atom": 0, "magnetic_order": "none"}, "notes_on_the_results": {"notes": ["The band edges are HSE06's, by our DFT code, 7.6 eV apart. Aligned by the mean electrostatic potential, HSE06's valence-band top lies 0.55 eV below r²SCAN's, and its conduction-band bottom 0.25 eV above r²SCAN's, whose gap is 6.82 eV with the supercell's settings. Unless it is said below, a deep level stays put while those edges move, so its depth changes by that edge's shift.", "The defect's levels aren't settled, since at a charge of +4 the whole cell rearranged. Started from the same rearrangement, the perfect supercell gains nothing that matters in PBEsol, so the rearrangement is the defect's own, and reaches too far for this cell.", "The study goes on without counting those runs of the defect, so none of the numbers below is settled. That leaves no calculated state at a charge of +4, though one there may be stable. It may lie far lower, so any formation energy below may be far too high, and any charge beyond those that were calculated is a guess. As the Fermi level rises through the gap, the defect's charge goes from +3 to +2, then 0, then −2. (+3/+2) lies 0.91 eV above the valence-band top and 6.71 eV below the conduction-band bottom. (+2/0) lies 2.93 eV above the valence-band top and 4.69 eV below the conduction-band bottom. It takes more than one electron at once (negative U), and there the charge +1 lies 0.87 eV higher with its hole self-trapped (and its self-interaction taken out). (0/−2) lies 6.78 eV above the valence-band top and 0.84 eV below the conduction-band bottom. It takes more than one electron at once, but there the charge −1 lies 0.01 eV higher, so near that a negative U isn't shown.", "At a charge of 0, it has 4 H at 1.61 Å, where B had 4 H at 1.22 Å. At a charge of +2, it has 5 H at 1.58 to 1.90 Å, where B had 4 H at 1.22 Å (of which 2 H are now 2.57 to 3.05 Å away), and lies 2.0 Å off the site, and 3 H atoms have moved 1.2 to 1.6 Å off their sites, and two H have formed a bond of 0.77 Å. At a charge of −2, it has 4 H at 1.69 to 1.81 Å, where B had 4 H at 1.22 Å, and 2 H atoms have moved 1.3 to 1.5 Å off their sites. At a charge of +3, with one unpaired electron and 51% of the atoms' spin on one Al, it has 6 H at 1.79 to 1.99 Å, where B had 4 H at 1.22 Å (of which 4 H are now 2.73 to 3.64 Å away), and lies 2.7 Å off the site, and 2 H atoms have moved 1.7 to 2.1 Å off their sites, and two H have formed a bond of 0.76 Å.", "Formation energy, not settled: 1.55 eV with the Fermi level in mid-gap (−5.22 eV at the valence-band top and −0.12 eV at the conduction-band bottom), with chemical potentials, counted from the elements at 0 K, of 0.00 eV for Al and −0.29 eV for B, in equilibrium with elemental Al, solid NaH from the Materials Project and solid Na₂B₁₂H₁₂ from the Materials Project. By these energies the crystal can't form from H₂ at 1000 K and 1 bar (−0.71 eV for H), so the growth that needs the least of that gas is taken, whether or not it is the best. Where the energy is below zero, the defect would form until it had moved the Fermi level.", "At a charge of +3 the defect can capture an electron from the conduction-band bottom, which frees 6.71 eV. Its luminescence isn't settled, since its levels aren't, so these numbers are only for information. The atoms then rearrange, by 7.3 amu^½ Å in mass-weighted distance, and give 3.17 eV to phonons, so the emission peaks at 3.54 eV. Of that relaxation, 0.52 eV is the correction for the cell's size, mostly for the ions' polarisation beyond it. The motion and its forces are only those within the cell. An atom moves by 1.5 Å or more, so that distance is too long if a like site lies nearer. By the forces that set off that motion, the phonons' mean energy is 52 meV, and so the Huang–Rhys factor is 61. That makes the band 0.96 eV wide at half its height in the cold, and 1.09 eV at 300 K. The two states' parabolas cross 0.99 eV up, which is the classical barrier to capture without light. Any error in HSE06's gap passes into these energies.", "At a charge of +4, +2 and +1 at least one starting structure didn't settle, or rearranged the whole cell, and is left out.", "These further numbers aren't settled. A state at a charge of +4 isn't counted, since the whole cell rearranged. If it is counted, then by r²SCAN's own states, at +4, +3, +2, +1, 0, −1 and −2, without the trapped one, (+4/+2) lies 1.14 eV above the valence-band top.", "At a charge of +2 and +3 it has moved so far that it is really an interstitial beside a vacancy. An electron that might trap itself beside it wasn't sought. This Al has its usual valence at a charge of 0, so at −2 the last electrons may be trapped on the host's atoms beside it. This Al has no valence electron left to give once the defect's charge is 0, so at +2 the further holes are on the host's atoms. Only the nearest neighbours are listed, so longer bonds may be left out.", "The remaining notes are on the crystal's structure and ground state.", "The crystal's relaxation began in space group P-42_1c with 12 atoms in the primitive cell, and ended within 0.03 Å of the higher symmetry of space group P4_2/nmc."], "on_the_method": {"known_error": "This sort of defect wasn't checked systematically, but donors' levels deeper than 0.1 eV were 0.4 eV from measured ones on average, and anion vacancies' 0.6 eV; formation energies were 0.5 eV off for Schottky and Frenkel pairs, nearly all in halides, and a like calculation of neutral oxygen vacancies was 0.8 eV off."}}, "run_times": {"this_property": ["Our DFT code, r²SCAN single point, 2 runs (12 atoms): 4 s (96 k-points) and 6 s (360 k-points) on 4 vCPUs (Intel Xeon).", "Our DFT code, HSE06 single point with band energies (12 atoms, 54 k-points, bands at 4 k-points): 17 s on 16 vCPUs (AMD EPYC).", "Our DFT code, r²SCAN single point with band energies (12 atoms, 245 k-points, bands at 4 k-points): 5 s on 4 vCPUs (Intel Xeon).", "Our DFT code, r²SCAN DFPT Γ-point phonons, permittivity and Born charges with their ground state (12 atoms, 96 k-points, further k-points of its own for the field's response): 15 s on 16 vCPUs (AMD EPYC).", "pydefect, finite-size charge corrections, 37 runs: 2 to 7 s each on 4 vCPUs, summing to 1.7 min.", "Its runs, timed or not, include those on the perfect crystal, and any on an element, but not those behind its hull of competing phases."]}}